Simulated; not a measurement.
{"formula": "CuGaI4", "space_group": "I-4", "property": "electronic permittivity and Born charges", "method": {"name": "HSE06 perturbation theory, with the ions held, on the structure from r²SCAN+rVV10", "program": "dft", "known_error": "In our tests of HSE06 on 19 crystals without moments, the electronic permittivity was typically 2% from the measured one, and at worst 35% too low."}, "notes": ["The indices and the reflectance, at normal incidence, hold well below the gap and above the vibrations, and the polarisability is by Clausius and Mossotti's relation. A single permittivity is a mean over directions, and the single index and the reflectance follow from the mean electronic permittivity. The principal indices are listed lowest first, and the birefringence is their spread.", "Tensors have x along a and y in the plane of a and b, and a Born tensor is that of the atom at its site's listed position, with a row for each direction of the field.", "The structure's stability wasn't tested in HSE06.", "The values leave out spin–orbit coupling.", "The remaining notes are on the crystal's structure and ground state.", "r²SCAN+rVV10 puts Cu's and Ag's filled d levels too high, so such a compound's gap is typically 1 to 2 eV too narrow, and can close.", "With spin–orbit coupling a gap in r²SCAN+rVV10 is usually too narrow, so it needn't be nearer the real one than the gap without."], "structure": {"cell": {"a": 6.07, "c": 11.472}, "sites": [["Cu", "2a", 0, 0, 0], ["Ga", "2c", 0, 0.5, 0.25], ["I", "8g", 0.2439, 0.2492, 0.3772]], "relaxed_in": "r²SCAN+rVV10", "starting_structure": "a measured one from the Crystallography Open Database"}, "values": {"electronic_permittivity": 4.52, "refractive_index": 2.13, "principal_refractive_indices": [2.1, 2.1, 2.177], "birefringence": 0.077, "reflectance_below_the_gap": 0.13, "electronic_polarisability_Å3_per_formula_unit": 27.2, "electronic_permittivity_tensor": [[4.41, 0, 0], [0, 4.41, 0], [0, 0, 4.74]], "born_charges_e": [{"site": "Cu", "mean": 0.96, "tensor": [[0.94, 0.06, 0], [-0.06, 0.94, 0], [0, 0, 0.99]]}, {"site": "Ga", "mean": 2.65, "tensor": [[2.51, -0.4, 0], [0.4, 2.51, 0], [0, 0, 2.93]]}, {"site": "I", "mean": -0.9, "tensor": [[-0.96, 0.32, -0.44], [0.15, -0.76, 0.15], [-0.51, 0.28, -0.98]]}]}, "ground_state": {"method": "r²SCAN+rVV10", "program": "dft", "energy_above_hull_meV_per_atom": 0, "magnetic_order": "none"}, "run_times": {"this_property": ["HSE06 single point (6 atoms, 3×3×3 k-mesh): 14 s on 16 vCPUs (AMD EPYC).", "HSE06 DFPT permittivity and Born charges with their ground state (6 atoms, 3×3×3 k-mesh, further k-points of its own for the field's response): 53 s on 16 vCPUs (AMD EPYC).", "Together these used 18 vCPU-minutes."]}}